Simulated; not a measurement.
{"material": "anatase TiO₂ with 1 Al for Ti and 1 V for Ti in 16 formula units, in the lowest arrangement found, stress-free", "wanted": "its permittivity, soft modes and gap, as a capacitor's dielectric", "series": ["anatase TiO₂ with 1 Al for Ti in 16 formula units, made neutral, in the lowest arrangement found, stress-free: what makes it neutral changes", "anatase TiO₂ with 1 Al for Ti and 1 M for Ti in 16 formula units, in the lowest arrangement found, stress-free: M changes", "anatase TiO₂ with n times 1 Al for Ti and 1 V for Ti, in the lowest arrangement found, stress-free: the share changes", "anatase TiO₂ with 1 M for Ti and 1 V for Ti in 16 formula units, in the lowest arrangement found, stress-free: M changes"], "method": "Plane-wave PAW DFT in VASP 6.6.1 (a patched build, r10), at 0 K and without spin, in a neutral periodic cell, Ti₁₄AlVO₃₂. It has a cutoff of 600 eV, mostly the GW potentials, a correction for Pulay stress, and 4 k-points, moved a quarter of a step off Γ. The learned potential PET-MAD relaxed all 5 distinct arrangements of the added and missing atoms. It then searched for distortions from 184 shaken starts, and PBEsol relaxed its lowest 6 minima and went on from the lowest. The arrangements had two searches, of which the second and longer favoured symmetric ones, and replaced the first only if PBEsol put it 3 meV per formula unit lower. As the cell repeats, its added Al and V atoms form endless rows of sites under 4 Å apart. Each functional relaxed the atoms and the lattice itself, and went on downhill wherever a vibration at Γ was unstable, alone or with a strain, whose stiffness was taken from the learned potential. So only distortions with this cell's period were tried. PBEsol then relaxed the cell again from the forms into which a field of 1 MV/cm, in any functional, had switched it while storing under a quarter of its work, and from each minimum of a later search that had been lower, though by under 3 meV per formula unit. Its lowest may have another arrangement of the atoms, and the other functionals went on from that one. Force constants are by central differences: along all 141 directions in PBEsol, and along the soft and polar ones (23 in r²SCAN+rVV10 and 28 in the LDA) in the others, with PBEsol's between the rest. Optical permittivities and Born charges are by perturbation theory, which VASP doesn't have for meta-GGAs. So each permittivity that is labelled r²SCAN+rVV10 has that functional's structure and forces, but PBEsol's optical part and Born charges on that structure. For fields of 1 MV/cm, the atoms are relaxed at fixed strain under the field's forces on their zero-field Born charges, with the symmetry that the field leaves. Gaps are on a finer mesh through Γ. A hybrid's is for the r²SCAN+rVV10 structure, as PBEsol's gap there plus the hybrid's change from it on a coarse mesh. The dielectric-dependent hybrid is PBE0 with its share of exact exchange set to 1 over PBEsol's mean optical permittivity there.", "definitions": "Permittivities are relative and at fixed strain, for one domain with classical ions at 0 K, and have no part from moving walls, hopping defects or carriers. a, b and c are the conventional axes of the ideal anatase structure, as this cell deforms them. Where it shears them, values along a, b and c are along the three perpendicular directions that lie nearest to them. A mean is a third of the trace. A numerical range is for every force constant being 0.1 eV/Å² stiffer or softer, and a permittivity is given as over a value where a direction that carries a dipole is too flat to resolve. The permittivity between two fields is the change in electric displacement over the change in field, each applied to the relaxed cell. An axis's soft mode is the lowest transverse vibration that gives at least a tenth of the ions' permittivity along it, or else the one that gives most. Where several give about a tenth, a slight change in the forces can change which that is. A negative frequency is an imaginary one. A polar distortion is one that allows a polarisation which the ions on their ideal sites wouldn't, and may be only a dopant's off-centring. Shifts are from the nearest ideal sites, less the anions' mean shift. Their polarisation has no part from the electrons, and includes that of the atoms that move around a dopant or vacancy, which isn't ferroelectricity. Space groups hold within 0.012 Å, and coordinations are Hoppe's effective ones. A cell's framework is the bonds of the cations on Ti's sites, up to 1.3 times each one's mean length. The cell counts as its phase while it keeps most of the ideal framework's bonds, gains few others, and keeps roughly its shape, so it may be tilted, distorted, or rebuilt around a dopant.", "known_errors": ["Against measurements, where the first method is judged by marks that were set beforehand. In these checks alone, a cell with any polar distortion counts as having a 1/ε of 0, since none of the measured crystals is ferroelectric.", "1/ε of rutile, anatase, SnO₂ and GeO₂ at room temperature, in r²SCAN+rVV10, PBEsol and the LDA: 7 values are off by a mean 27%, 31% and 21%, or with signs −23%, −31% and −19% (mark 20%). That misses.", "1/ε of rutile, titanates and BaZrO₃ under 50 K, in r²SCAN+rVV10, PBEsol and the LDA: 6 values are off by a mean 32%, 49% and 31%, or with signs −27%, −49% and −2.7% (mark 20%). That misses.", "1/ε between undoped oxides or their axes, in r²SCAN+rVV10, PBEsol and the LDA: 20 changes are off by 23%, 24% and 26% of their mean size (mark 50%); the sign is right in 20, 20 and 20 of 20 (mark 80%). That passes. Scored again afterwards, with each polar cell's own permittivity: 20 changes are off by 24%, 26% and 26% of their mean size; the sign is right in 20, 19 and 20 of 20.", "1/ε with doping or alloying, in rutile, perovskites and MgO, where Al in rutile has only a sign, in r²SCAN+rVV10, PBEsol and the LDA: 7 changes are off by 132%, 122% and 136% of their mean size (mark 50%); the sign is right in 8, 5 and 7 of 10 (mark 80%). That misses. Scored again afterwards, with each polar cell's own permittivity: 7 changes are off by 62%, 72% and 63% of their mean size; the sign is right in 8, 6 and 7 of 10.", "SrTiO₃'s permittivity between ±1 MV/cm at room temperature, from a fit that is probably extrapolated, and which of two directions in rutile a field lowers more, in r²SCAN+rVV10, PBEsol and the LDA: 1 value is off by 39%, 54% and 17%, or with signs 39%, 54% and 17% (mark 30%); the sign is right in 1, 1 and 1 of 1 (mark 100%). That misses.", "Undoped oxides' soft modes at room temperature, in r²SCAN+rVV10, PBEsol and the LDA: 11 values are off by a mean 17%, 27% and 15%, or with signs −14%, −27% and −9% (mark 15%). That misses.", "Undoped oxides' lattice constants at room temperature, in r²SCAN+rVV10, PBEsol and the LDA: 12 values are off by a mean 0.2%, 0.3% and 1.2%, or with signs −0.2%, −0.3% and −1.2% (mark 0.5%). That passes.", "Undoped oxides' optical permittivity, which for the first method is PBEsol's on its structure, in r²SCAN+rVV10, PBEsol and the LDA: 7 values are off by a mean 15%, 16% and 15%, or with signs 15%, 16% and 15% (mark 10%). That misses.", "Undoped oxides' gaps, mostly optical ones, in HSE06, the dielectric-dependent hybrid, r²SCAN+rVV10, PBEsol and the LDA: 18 values are off by a mean 8%, 6%, 29%, 42% and 40%, or with signs −2.6%, 3.0%, −29%, −42% and −40% (mark 10%); 11 changes are off by 38%, 20%, 38%, 48% and 43% of their mean size (mark 50%); the sign is right in 10, 11, 10, 9 and 10 of 11 (mark 80%). That passes.", "A ferroelectric cell's permittivity is that of one frozen domain. So a dopant or strain that makes it more polar can lower it here, and yet raise it at room temperature, by bringing the Curie point nearer. No such permittivity has a check against measurements.", "A finer k-mesh moved a soft mode's force constant by up to 0.1 eV/Å² in rutile, anatase and SrTiO₃, which is about 3% of a permittivity of 100, and 30% of one of 1,000. Equivalent axes can differ by as much. Four cases were repeated whole on finer meshes, which moved their gaps by under 1%.", "In the first 63 repeats in Quantum ESPRESSO, with other potentials, PBEsol's 1/ε differed by a median 3%. Soft crystals differed more: KTaO₃'s permittivity was about 330 here and 2,500 there, and BaO's 109 and 75.", "A doped cell is one arrangement, and not an average over them. So the arrangement, and the cell's shape, can decide the sign of a change, and of a trend with the share.", "The learned potential slightly favours polar forms. Of the first 135 cells that were searched again from another seed, two ended lower, by 1 and 4 meV per formula unit. "], "doubts": ["Some of these results are doubtful; see the notes after them."], "static_permittivity_along_a_b_c": {"PBEsol": [52.0, 68.4, 32.1], "LDA": [46.6, 52.6, 30.1]}, "mean_static_permittivity": {"PBEsol": 50.8, "LDA": 43.1}, "principal_static_permittivities": {"PBEsol": [30.9, 53.2, 68.4], "LDA": [28.7, 47.9, 52.6]}, "optical_permittivity_along_a_b_c": {"PBEsol": [6.68, 6.76, 6.28], "LDA": [6.77, 6.81, 6.31]}, "along b (the most polarisable axis in PBEsol)": {"static_permittivity's_numerical_range": {"PBEsol": [65.2, 72.7], "LDA": [51.5, 54.0]}, "permittivity_between_fields_of_±1_MV_per_cm": {"PBEsol": 64.6, "LDA": 52.2}, "polarisation_gained_in_each_field_uC_per_cm2": {"PBEsol": [5.63, 5.63], "LDA": [4.53, 4.53]}, "energy_stored_in_each_field_J_per_cm3": {"PBEsol": [2.74, 2.74], "LDA": [2.25, 2.25]}}, "soft_mode_along_a_b_c_per_cm": {"PBEsol": [197, 62, 313], "LDA": [206, 253, 327]}, "its_share_of_the_ions'_permittivity": {"PBEsol": [0.26, 0.18, 0.18], "LDA": [0.13, 0.49, 0.18]}, "the_cell's_lowest_and_highest_optical_vibration_per_cm": {"PBEsol": [62, 833]}, "gap_eV": {"PBEsol": 1.98, "LDA": 1.94, "HSE06": 3.36, "dielectric-dependent hybrid": 3.25}, "dielectric-dependent_hybrid's_share_of_exact_exchange": 0.152, "space_group": {"r²SCAN+rVV10": "Pm, with a polar distortion", "PBEsol": "Pm, with a polar distortion", "LDA": "Pm, with a polar distortion"}, "a_b_c_A": {"PBEsol": [3.761, 3.756, 9.51], "LDA": [3.73, 3.728, 9.425]}, "angles_deg": {"PBEsol": [90.0, 89.8, 90.0], "LDA": [90.0, 89.8, 90.0]}, "volume_per_formula_unit_A3": {"PBEsol": 33.58, "LDA": 32.76}, "mean_polar_shift_of_Ti_along_a_b_c_A": {"PBEsol": [0.006, 0.0, 0.0], "LDA": [0.005, 0.0, -0.002]}, "polarisation_of_the_ions'_shifts_by_formal_charges_uC_per_cm2": {"PBEsol": 3.2, "LDA": 2.8}, "changes": {"from": "anatase TiO₂, stress-free", "1000 over the mean static permittivity": {"PBEsol": 0.4, "LDA": 0.8, "methods_agree_on_the_sign": "no"}, "the permittivity between fields of ±1 MV/cm along the most polarisable axis": {"PBEsol": 2.0, "LDA": -0.9, "methods_agree_on_the_sign": "too close to tell"}, "the gap, in eV": {"PBEsol": -0.16, "LDA": -0.17, "HSE06": -0.33, "dielectric-dependent hybrid": -0.25, "methods_agree_on_the_sign": "yes"}}, "notes_on_the_results": {"doubts": ["In r²SCAN+rVV10, PBEsol and the LDA the cell is polar, so its permittivity may be a frozen ferroelectric's, and far from that at room temperature."]}, "run_times": ["a search with the learned potential PET-MAD (48 atoms): 259 s on 16 vCPUs (AMD EPYC).", "a search with the learned potential PET-MAD (48 atoms): 315 s on 32 vCPUs (AMD EPYC).", "PBEsol relaxation in VASP, 9 runs (48 atoms): 267 to 860 s each on 32 vCPUs (AMD EPYC).", "PBEsol forces on displaced atoms in VASP, 18 runs (48 atoms): 1,271 to 3,419 s each on 32 vCPUs (AMD EPYC, Intel Xeon).", "r²SCAN+rVV10 relaxation in VASP, 2 runs (48 atoms): 1,163 to 1,578 s each on 32 vCPUs (AMD EPYC, Intel Xeon).", "PBEsol permittivity and Born charges by perturbation theory in VASP, 4 runs (48 atoms): 1,249 to 2,062 s each on 32 vCPUs (AMD EPYC, Intel Xeon).", "r²SCAN+rVV10 forces on displaced atoms in VASP, 12 runs (48 atoms): 886 to 2,654 s each on 32 vCPUs (AMD EPYC, Intel Xeon).", "r²SCAN+rVV10 relaxation under constant forces in VASP, 5 runs (48 atoms): 907 to 1,677 s each on 32 vCPUs (AMD EPYC).", "PBEsol relaxation under constant forces in VASP, 3 runs (48 atoms): 367 to 465 s each on 32 vCPUs (AMD EPYC, Intel Xeon).", "LDA relaxation in VASP, 3 runs (48 atoms): 443 to 715 s each on 32 vCPUs (AMD EPYC).", "LDA forces on displaced atoms in VASP, 10 runs (48 atoms): 163 to 2,249 s each on 32 vCPUs (AMD EPYC, Intel Xeon).", "LDA permittivity and Born charges by perturbation theory in VASP, 2 runs (48 atoms): 1,928 to 2,972 s each on 32 vCPUs (AMD EPYC, Intel Xeon).", "LDA relaxation under constant forces in VASP, 4 runs (48 atoms): 276 to 1,228 s each on 32 vCPUs (AMD EPYC).", "r²SCAN+rVV10 levels on a fine mesh in VASP (48 atoms): 1,710 s on 32 vCPUs (AMD EPYC).", "PBEsol levels on a fine mesh in VASP, 2 runs (48 atoms): 592 to 595 s each on 32 vCPUs (Intel Xeon).", "LDA levels on a fine mesh in VASP (48 atoms): 570 s on 32 vCPUs (Intel Xeon).", "HSE06 single point in VASP (48 atoms): 1,799 s on 32 vCPUs (AMD EPYC).", "dielectric-dependent hybrid single point in VASP (48 atoms): 2,230 s on 32 vCPUs (AMD EPYC)."]}